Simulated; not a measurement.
{"step": "TiCpCl3* + Si* → TiCpCl2* + SiCl*", "abbreviations": {"Cp": "cyclopentadienyl, C5H5"}, "face": "C54-TiSi₂(131)", "about": "Part of a network of reactions for the thermal atomic layer deposition of TiSi2 on itself. The slab was cut from the crystal at rev-vdW-DF2's lattice (a = 4.805, b = 8.267, c = 8.541 Å), and is 7.5 Å thick, with its lowest 50% of atoms held and Si and Ti outermost. In rev-vdW-DF2 its surface energy is 10% above that of the lowest face that was tried, (111), at chemical potentials midway between those of the film's equilibria with its two neighbouring solids. In rev-vdW-DF2's tests of this slab with Cl, CO and an adatom, a finer k-mesh than the energies' moved an energy of adsorption by up to 0.01 eV (0.8%), a wider cell (where the site was the same) by 0.008 eV (0.5%), and more held layers by 0.01 eV (0.7%), where the percentages are of those energies' mean size. By rev-vdW-DF2's static energies this ending would take up more Si even at the film's Si-poor limit, so a lone fragment here binds to a face that would probably be partly covered. The film is taken to be this form of the crystal, though it may grow in another, or be amorphous.", "method": "Plane-wave PAW DFT in our DFT code. rev-vdW-DF2 made the structures and vibrations, from starts that learned potentials proposed, and r²SCAN+rVV10, optB88-vdW and RPBE are single points on those structures. optB88-vdW is close kin to rev-vdW-DF2, so their agreement shows little, and RPBE has no dispersion, so it binds large fragments too weakly. A star marks what is adsorbed. Each fragment is alone in its cell on a clean face, where a film that grows is crowded and rough. Energies are electronic, with no zero-point energy unless they say so. The slab is Ti40Si80, with its lowest 60 atoms held, in a cell of 1.84 nm² by 25 Å, with a dipole correction. Its k-mesh is 2×2 shifted for structures and 3×3 for energies, which are extrapolated from a Gaussian smearing of 0.2 eV. Each energy had a search for lower electronic states. rev-vdW-DF2's also tested for a magnet, and the other methods have spin only where it found one. Wavenumbers are with the slab held still, so by the reduced mass the stretch of a bond to one of its atoms is too low, by up to about half where that atom is much the lighter. Reactants and products are each at their lowest found, and apart, from runs that aren't among those timed here. For a metal complex that any cycle doses, a whole silane, H2, O2, O3 and N2O, that is only among the forms in which it lands from the gas. Atoms count as bonded within 1.22 times the sum of their covalent radii plus 0.1 Å, and hollows of different stacking aren't told apart.", "search": "The learned potential PET-MAD began 36 scans and 80 guesses with the bonds half made, and refined the lowest, which it also tried at 24 other places. Another learned potential climbed from 32 copies of the lowest tops. DFT tried 1 of the lowest paths, and a lower one may exist. Moves between sites and conformers are taken to be faster than the step. One calculator jumped between all these structures, which is the likely cause of any warning on its trajectory's energy.", "known_errors": ["Against 15 barriers of small molecules on Ru, Rh, Ir and NiAl, derived from measurements (three are those of functionals that match molecular beams, one of them RPBE), the mean absolute error was 0.41 eV (46% of the mean size) in rev-vdW-DF2, 0.50 (55%) in r²SCAN+rVV10, 0.35 (39%) in optB88-vdW and 0.16 (18%) in RPBE. On average rev-vdW-DF2 put the 7 from the gas 0.56 eV (77%) too low, the 5 splittings on the surface 0.29 eV (31%) too low and the 3 recombinations 0.28 eV (22%) too high. In rev-vdW-DF2, 29 differences between them of over 0.2 eV (0.87 on average) were 58% off, and 86% had the right sign. So rev-vdW-DF2 missed our pass mark (0.2 eV and 25%, with differences under 50% off and 85% right in sign). RPBE met it. Trends between faces are barely tested. No measured case had a halogen, a precursor or a large ligand, or was on Mo or a silicide.", "In all 26 whole reactions that were checked against tabulated enthalpies (of metal halides, carbonyls and RuO₄), all four methods put the way from the gaseous precursor to the film too far uphill, by a mean 1.6 to 1.9 eV a molecule (47% to 57% of the mean size). Their spread doesn't show this error, and how it's shared among the steps is unknown.", "A random 162 steps were searched again on PET-MAD alone, about three times as hard and from another seed. In rev-vdW-DF2 its top was over 0.1 eV lower (about 14% of a typical barrier) in 24, and that much higher in 11. Only 10 of the lower ones were converged saddles that lead to the products, and those were at most 0.5 eV lower.", "As a test of the program alone, VASP made r²SCAN+rVV10 single points on the same structures for 1099 steps of smaller fragments without spin. Its barriers differed from our DFT code's by a mean 0.004 eV (0.6% of their mean size), and by at most 0.03."], "outcome": "The top is a saddle that was converged on DFT's forces, with a negative curvature along its mode. DFT relaxations from its two sides gave the structures before and after it. Those could stop at 0.05 eV/Å, so either may be a shelf and no true minimum.", "top_above_the_reactants_eV": {"rev-vdW-DF2": 0.63, "r²SCAN+rVV10": 0.69, "optB88-vdW": 0.65, "RPBE": 0.57, "range": "0.12 eV, 19% of their mean size (0.06 eV without RPBE)"}, "reaction_energy_eV": {"rev-vdW-DF2": -0.46, "r²SCAN+rVV10": -0.61, "optB88-vdW": -0.46, "RPBE": -0.84, "range": "0.38 eV, 64% of their mean size (0.15 eV without RPBE)", "signs": "agree"}, "rates": {"about": "By transition-state theory, at kT/h over the highest in free energy of the top and the two sides, with no tunnelling, diffusion or count of equivalent paths. Where two fragments meet, a constant is per site, and is to be multiplied by both coverages. The adsorbate's atoms vibrate harmonically on a rigid slab, with imaginary modes and those under 50 cm⁻¹ raised to that, which understates the entropy of what is loosely bound.", "°C": [200, 300, 400], "forward": {"rev-vdW-DF2_zero_point_change_to_the_top_eV": 0.0, "rev-vdW-DF2_prefactor_over_the_top_at_300_°C_per_s": "1.4e+12", "log10_rate_constant_per_s": {"rev-vdW-DF2": [5.4, 6.6, 7.4], "r²SCAN+rVV10": [4.7, 6.0, 6.9], "optB88-vdW": [5.2, 6.4, 7.3], "RPBE": [6.0, 7.1, 7.8], "range": [1.3, 1.1, 0.9], "range_without_RPBE": [0.7, 0.6, 0.5]}}, "backward": {"rev-vdW-DF2_zero_point_change_to_the_top_eV": -0.01, "rev-vdW-DF2_prefactor_over_the_top_at_300_°C_per_s": "1.1e+12", "log10_rate_constant_per_s": {"rev-vdW-DF2": [0.6, 2.6, 4.0], "r²SCAN+rVV10": [-1.7, 0.7, 2.4], "optB88-vdW": [0.4, 2.4, 3.9], "RPBE": [-2.9, -0.3, 1.6], "range": [3.5, 2.9, 2.4], "range_without_RPBE": [2.3, 1.9, 1.6]}}}, "in_rev-vdW-DF2": {"apart": {"TiCpCl3*": "Ti to 2 Si and 2 Ti; Cl to 1 Ti (×3)", "Si*": "Si to 3 Si and 2 Ti", "TiCpCl2*": "Ti to 3 Si and 2 Ti; Cl to 1 Ti (×2)", "SiCl*": "Si to 3 Si and 2 Ti"}, "along_the_path": {"before": {"eV_against_the_top_on_the_structures_mesh": -0.54, "parting_Ti1–Cl14_Å": 2.48, "forming_Cl14–Si15_Å": 3.67, "bonded": "Ti to 2 Si and 2 Ti; Cl to 1 Ti (×3); Si to 3 Si and 2 Ti"}, "top": {"eV_against_the_top_on_the_structures_mesh": 0.0, "parting_Ti1–Cl14_Å": 3.85, "forming_Cl14–Si15_Å": 2.7, "bonded": "Ti to 2 Si and 1 Ti; Cl to 1 Ti (×3); Si to 3 Si and 2 Ti"}, "after": {"eV_against_the_top_on_the_structures_mesh": -0.07, "parting_Ti1–Cl14_Å": 4.19, "forming_Cl14–Si15_Å": 2.28, "bonded": "Ti to 2 Si and 2 Ti; Cl to 1 Ti (×3); Si to 3 Si and 2 Ti"}}, "at_the_top": {"bonds_to_the_slab_Å": {"Ti1–Si(s)": [2.62, 2.92], "Ti1–Ti(s)": [3.04], "Cl12–Ti(s)": [2.5], "Cl13–Ti(s)": [2.39], "Cl14–Ti(s)": [2.35], "Si15–Si(s)": [2.4, 2.45, 2.5], "Si15–Ti(s)": [2.68, 3.07]}, "own_bonds_Å": {"Ti1–C2": 2.42, "Ti1–C4": 2.38, "C2–C4": 1.41, "Ti1–C6": 2.36, "C4–C6": 1.42, "Ti1–C8": 2.38, "C6–C8": 1.42, "Ti1–C10": 2.39, "C2–C10": 1.42, "C8–C10": 1.42, "Ti1–Cl12": 2.37, "Ti1–Cl13": 2.46, "Cl14–Si15": 2.7}, "bader_charge_e": -0.73, "bader_charges_e": {"Ti1": 1.49, "C2": -0.1, "C4": -0.13, "C6": -0.15, "C8": -0.13, "C10": -0.15, "Cl12": -0.65, "Cl13": -0.66, "Cl14": -0.63, "Si15": 0.04}, "work_function_eV": {"clean": 4.37, "with_it": 4.35}, "d_band_centre_of_the_bonded_atoms_when_clean_eV": 1.03, "largest_move_of_a_slab_atom_Å": 0.39, "wavenumbers_cm-1": "49i 49 57 72 78 102 119 139 160 165 180 213 228 239 253 261 263 286 311 314 366 584 595 799 805 823 827 830 892 918 1007 1014 1055 1058 1128 1248 1363 1365 1423 1431 3126 3144 3158 3164 3179", "structure_Å": "Ti1 0.00 0.00 2.06; C2 1.42 -0.22 4.00; H3 2.29 0.41 4.14; C4 0.11 0.07 4.44; H5 -0.20 0.97 4.97; C6 -0.73 -1.01 4.06; H7 -1.80 -1.08 4.25; C8 0.07 -1.97 3.39; H9 -0.27 -2.92 2.99; C10 1.39 -1.47 3.33; H11 2.24 -1.97 2.86; Cl12 1.84 1.46 1.71; Cl13 -1.47 1.95 2.40; Cl14 -2.81 -2.61 2.36; Si15 -3.63 -4.91 1.20; Si(s) -1.35 -0.08 -0.53; Ti(s) 1.25 0.75 -0.61; Si(s) 0.45 -1.66 0.08; Ti(s) -1.48 2.41 0.06; Ti(s) -2.19 -2.43 0.10; Si(s) -1.99 -4.89 -0.62; Si(s) -4.96 -5.87 -0.68; Si(s) -4.93 -3.34 -0.07; Ti(s) -2.91 -7.19 -0.01"}}, "notes": ["Whatever has over nine atoms other than H is in a wider cell than the rest. Each energy is taken against its own cell's clean slab."], "run_times": ["a search for a fragment's poses with the learned potential PET-MAD (134 atoms): 2,296 s on 16 vCPUs (Intel Xeon).", "a search for a step's saddles with the learned potential PET-MAD (135 atoms): 5,928 s on 16 vCPUs (Intel Xeon).", "rev-vdW-DF2 search for a saddle and its ends in our DFT code, with the learned potential PET-MAD choosing the steps (135 atoms): 2,009 s on 16 vCPUs (Intel Xeon).", "rev-vdW-DF2 relaxation of a slab in our DFT code (120 atoms): 102 s on 16 vCPUs (AMD EPYC).", "rev-vdW-DF2 single point on a slab in our DFT code, with a search for lower electronic states, 3 runs (120 to 135 atoms): 82 to 512 s each on 16 vCPUs (AMD EPYC, Intel Xeon).", "r²SCAN+rVV10 single point on a slab in our DFT code, with a search for lower electronic states, 2 runs (120 to 135 atoms): 370 to 865 s each on 16 vCPUs (AMD EPYC, Intel Xeon).", "optB88-vdW single point on a slab in our DFT code, with a search for lower electronic states, 2 runs (120 to 135 atoms): 88 to 191 s each on 16 vCPUs (AMD EPYC, Intel Xeon).", "RPBE single point on a slab in our DFT code, with a search for lower electronic states, 2 runs (120 to 135 atoms): 67 to 163 s each on 16 vCPUs (AMD EPYC, Intel Xeon).", "searches for saddles and their ends with a learned potential, and not DFT (135 atoms): 33 s on one shared H100.", "rev-vdW-DF2 force constants of an adsorbate by finite differences in our DFT code, 3 runs (135 atoms): 790 to 1,919 s each on 16 vCPUs (AMD EPYC, Intel Xeon)."]}